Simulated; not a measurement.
{"formula": "La2IrPd", "space_group": "P2_1/m", "property": "plasma frequency and Fermi velocity", "method": {"name": "r²SCAN", "program": "The DFT code and BoltzTraP2 26.3.1", "known_error": "In our tests on 28 metals, its plasma frequencies missed the measured ones by 13% in the median and were mostly too high, most of all in the magnets Fe and FeSn, at 1.7 and 2.6 times the measured."}, "notes": ["BoltzTraP2 interpolated the bands from 773 irreducible k-points. The sums over the Fermi surface are at 300 K, without spin–orbit coupling. The plasma frequency is Drude's, unscreened. All electrons are taken to have one mean free path λ, which isn't calculated. Correlations that make electrons heavier are left out."], "structure": {"cell": {"a": 6.044, "b": 4.341, "c": 8.026, "beta": 109.88}, "sites": [["La", "2e", 0.2232, 0.25, 0.4411], ["La", "2e", 0.2309, 0.25, 0.9228], ["Ir", "2e", 0.6809, 0.25, 0.2917], ["Pd", "2e", 0.6758, 0.25, 0.7942]], "relaxed_in": "r²SCAN", "starting_structure": "a calculated one from the Open Quantum Materials Database"}, "values": {"plasma_frequency_eV": 4.14, "rms_fermi_velocity_1e5_m_per_s": 5.53, "resistivity_times_mean_free_path_1e-16_ohm_m2": 16.5, "lowest_plasma_frequency_eV": 3.68, "highest_plasma_frequency_eV": 4.4, "resistivity_times_mean_free_path_along_best_axis_1e-16_ohm_m2": 14.7, "resistivity_times_mean_free_path_along_worst_axis_1e-16_ohm_m2": 20.2}, "ground_state": {"method": "r²SCAN", "program": "dft", "energy_above_hull_meV_per_atom": 0, "magnetic_order": "none"}, "notes_on_the_results": {"notes": ["The plasma frequency is 4.40 eV along b, 4.32 at 6° from c and 3.68 at 6° from the normal to the bc plane, with a root mean square of 4.14. On their own k-mesh, these sums have 0.53 states per eV and atom at the Fermi level.", "The resistivity times λ is 14.7 × 10⁻¹⁶ Ω m² along b, 15.7 at 5° from c and 20.2 at 5° from the normal to the bc plane, with a harmonic mean of 16.5."]}, "run_times": {"this_property": ["r²SCAN single point with band energies, 5 runs (8 atoms, 240 k-points): from 18 s (bands at 110 k-points) to 28 s (bands at 320 k-points) on 16 vCPUs (AMD EPYC), summing to 1.9 min.", "BoltzTraP2, band interpolation and Boltzmann transport, 3 runs (8 atoms, 4 bands): from 4 s (110 irreducible k-points) to 6 s (773 irreducible k-points) on 4 vCPUs (AMD EPYC), summing to 14 s.", "Together these used 32 vCPU-minutes."]}}